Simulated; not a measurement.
{"formula": "Cu2CdSiTe4", "space_group": "I-42m", "property": "point defect", "of": {"defect": "P on Si's site"}, "method": {"name": "HSE06 supercell at one k-point, with the atoms held where r²SCAN+rVV10 left them after a search in PBEsol, and corrected for its size", "program": "VASP 6.6.1, with our DFT code for the band gap and the permittivities, and pydefect 0.10.1 for the correction", "known_error": "Twenty donors' levels were 0.13 eV from measured ones on average, but the eight deeper than 0.1 eV were 0.3 off and the worst 1.2."}, "notes": ["Charges from +1 to −1 were calculated, in a supercell of 48 atoms whose images lie 11.3 Å apart. There, at one mean-value k-point, away from Γ, VASP relaxed eight defect structures with PBEsol, and then, with r²SCAN+rVV10, the best at each charge that the defect held. A relaxation stops, often at its first step in the second functional, once it is predicted to gain under 4 meV more in the first or 8 meV in the second, and that gain is counted. One that runs out of steps may have up to 50 meV left. The size correction (after Kumagai and Oba) uses a static permittivity of 12.4 to 12.6 by axis.", "Only the nearest neighbours are listed, so longer bonds may be left out.", "The remaining notes are on the crystal's structure and ground state.", "r²SCAN+rVV10 puts Cu's and Ag's filled d levels too high, so such a compound's gap is typically 0.6 to 1.1 eV too narrow, and can close.", "With spin–orbit coupling a gap in r²SCAN+rVV10 is usually too narrow, so it needn't be nearer the real one than the gap without."], "caution": "Some of these results are doubtful; see the notes after them.", "structure": {"cell": {"a": 6.116, "c": 11.785}, "sites": [["Cu", "4d", 0, 0.5, 0.25], ["Cd", "2a", 0, 0, 0], ["Si", "2b", 0, 0, 0.5], ["Te", "8i", 0.2299, 0.2299, 0.3652]], "relaxed_in": "r²SCAN+rVV10", "starting_structure": "a calculated one from the Materials Project"}, "values": {"host_band_gap_eV": 1.29, "stable_charges": [1, 0, -1], "transition_levels": [{"charges": "+1/0", "above_valence_band_eV": 0.64, "below_conduction_band_eV": 0.65}, {"charges": "0/-1", "above_valence_band_eV": 1.05, "below_conduction_band_eV": 0.24}]}, "ground_state": {"method": "r²SCAN+rVV10", "program": "our DFT code", "energy_above_hull_meV_per_atom": 8, "magnetic_order": "none"}, "notes_on_the_results": {"notes": ["VASP then ran HSE06 on three of the defect's structures and on the perfect cell, with the atoms held. Those are the states that were stable in r²SCAN or might become so, and the hybrid hasn't tested any other charge. The valence-band top is the perfect cell's highest level, moved by r²SCAN's step from its k-point to the true top, and the gap of 1.3 eV is HSE06's by our DFT code. These values leave out spin–orbit coupling, which narrows the ground state's gap by 0.17 eV.", "As the Fermi level rises through the gap, the defect's charge goes from +1 to 0, then −1. (+1/0) lies 0.64 eV above the valence-band top and 0.65 eV below the conduction-band bottom. (0/−1) lies 1.05 eV above the valence-band top and 0.24 eV below the conduction-band bottom.", "Counting from the valence-band top, the study from r²SCAN+rVV10's energies, in the same gap, has (+1/0) at 0.63 eV; (0/−1) at 1.03 eV.", "At a charge of +1, it has 4 Te at 2.56 Å, where Si had 4 Te at 2.55 Å. At a charge of 0, with one unpaired electron and 72% of the atoms' spin on four Te and one P, it has 4 Te at 2.61 Å, where Si had 4 Te at 2.55 Å. At a charge of −1, it has 4 Te at 2.67 to 2.72 Å, where Si had 4 Te at 2.55 Å.", "Not every starting structure settled in the search for a distortion that traps an electron at a charge of +1, so a lower state at a charge of 0 may have been missed."]}, "run_times": {"this_property": ["Our DFT code, r²SCAN single point, 2 runs (8 atoms): 11 s (75 k-points) and 17 s (200 k-points) on 4 vCPUs (Intel Xeon).", "Our DFT code, r²SCAN single point with band energies, 3 runs (8 atoms, 5×5×5 k-mesh): from 7 s (bands at 4 k-points) to 17 s (bands at 70 k-points) on 4 vCPUs (AMD EPYC), summing to 32 s.", "Our DFT code, HSE06 single point with band energies (8 atoms, 75 k-points, bands at 3 k-points): 75 s on 16 vCPUs (Intel Xeon).", "Our DFT code, r²SCAN DFPT Γ-point phonons, permittivity and Born charges with their ground state (8 atoms, 200 k-points, further k-points of its own for the field's response): 4.3 min on 4 vCPUs (Intel Xeon 6975P-C).", "pydefect, finite-size charge corrections, 10 runs: 1 to 3 s each on 4 vCPUs, summing to 20 s.", "Its runs, timed or not, include those on the perfect crystal, and the semilocal search for the defect's structures."]}}